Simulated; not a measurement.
{"material": "amorphous SiO₂/largely crystalline HfO₂ with an oxide layer of 75% Sc and 25% Ti", "family": "dipole layers between amorphous silica and largely crystalline hafnia", "design": {"dopant": "Ti", "codopant": "Sc", "share": 75}, "added_cations_1e14_per_cm2": {"Sc": 5.44, "Ti": 1.81}, "method": "Learned potentials made this structure. NEP89 quenched the two films, and PET-MAD relaxed them, and then, with every mass set to 25 u, melted the middle of the stack at 5000 K, held it at 3200 K for 4.5 ps, cooled it to 1400 K in 9 ps and then to 100 K, and relaxed it. r²SCAN at 500 eV (PAW, Γ point, dipole correction) then relaxed it for up to 12 steps, towards 0.12 eV/Å. Atoms tagged 0 stayed where the potentials put them, and those tagged 2 moved as one body. The undoped stacks' and crystalline oxides' values were calculated beforehand in the DFT code, with the same PAW files. A threshold shift is the vacuum step of a blank, which is the same stack with a layer of HfO₂, less this stack's.", "check_against_measurements": "This method missed its check: for six elements, differences between mean shifts were 0.32 V off, where 0.25 was allowed and predicting no change gives 0.44. That supports a large change's direction, and not its size. The other quantities are unchecked. Measured with Sc alone, in other stacks: −0.05 V for a whole film of its oxide, with fixed charge taken out (Adachi et al., ECS Transactions 11(4), 157, 2007). Measured with Ti alone, in other stacks: about +0.25 V for 1 nm of its oxide (Maeng et al., Applied Physics Letters 96, 082905, 2010).", "limits": "There is no silicon channel, gate metal or fixed charge, and the layer was put at the interface by hand. The potentials have no explicit long-range electrostatics. PET-MAD's energies favour large dipoles more than r²SCAN's do, so it probably exaggerates differences between layers. The slab's free faces can set its gap. The melt's height is fixed by an assumed volume for each oxide, which the added thickness mostly repeats.", "note": "This is one small glass. Its step scatters from glass to glass by 0.6 to 1.2 V, depending on the layer, so only the mean of many is a prediction. A state's shares are as the DFT code divides it among the atoms, and another division would give other shares.", "zero_of_the_shifts": "The blank only adds HfO₂ to HfO₂, which should shift nothing, yet its vacuum step lies 0.26 ± 0.05 V from that of the stack with no layer, for an unknown cause. So the zero of these shifts is unsure by about that much, and those from the blank were mostly more negative than the measured ones. This layer's mean shift is negative from the blank and positive from the stack with no layer, so the calculation doesn't show which way it moves a threshold.", "threshold_shift_of_all_cells_V": {"mean": -0.134, "standard_error": 0.06, "cells": 128, "mean_from_the_stack_with_no_layer": 0.131}, "r2SCAN": {"vacuum_step_hafnia_less_silica_eV": -1.247, "slab_gap_eV": 3.692, "highest_filled_state_shares": {"O": 0.96, "Si": 0.0, "Hf": 0.03, "Sc": 0.01, "Ti": 0.0}, "lowest_empty_state_shares": {"O": 0.24, "Si": 0.0, "Hf": 0.07, "Sc": 0.05, "Ti": 0.63}, "threshold_shift_V": -0.341, "largest_force_left_eV_per_angstrom": 0.118, "dopants": {"Sc": {"effective_coordination_number": 4.98, "oxygen_bond_angstrom": 2.089, "share_of_its_oxygens_on_Si": 0.41, "share_of_its_oxygens_on_Hf": 0.64}, "Ti": {"effective_coordination_number": 3.7, "oxygen_bond_angstrom": 1.825, "share_of_its_oxygens_on_Si": 0.0, "share_of_its_oxygens_on_Hf": 0.75}}, "Si_O_Si_bridges": 42, "oxygens_on_one_Si": 12, "O_O_bonds": 0}, "structure_from_the_learned_potentials": {"cell_angstrom": [10.5, 10.5, 29.0], "elements": "O Si O O Si O O O O O O O Si Si O O Si Si O O Si O O O O O O Si Si O Si Si O Si Si Si O Si O O O Si Si O O O O O Si Si O O Si Si O O O O O O Si O O O O Si O O O O Si O O O O Hf O O Hf O O O O O O O Hf O O O O O O Hf O O O O Hf O O O Hf Hf O O Hf Hf O O O O O O O O Hf O Hf O Hf Hf O Hf O Hf O Hf O Hf Hf O Hf O O Hf O Hf Hf O O Hf O Hf Sc O O O O O Ti O O O Sc Ti O O Sc O O Sc Sc Sc O", "tags": "111010100010011100000100100111111011000101011111000100100001010010110010122222112211112221212122112212111122211111121222122221212111212122211211111111111111111111111", "positions_angstrom": [[3.153, 5.535, 10.345], [9.605, 7.185, 14.048], [0.025, 1.797, 10.764], [10.174, 3.996, 5.369], [5.092, 2.36, 11.553], [6.128, 1.006, 5.846], [5.923, 1.454, 10.487], [4.032, 7.667, 8.47], [0.287, 7.834, 7.684], [8.171, 8.088, 8.034], [3.908, 1.352, 12.042], [9.475, 1.37, 5.76], [5.433, 10.312, 6.741], [3.338, 4.094, 9.696], [9.653, 8.425, 10.049], [8.366, 2.155, 12.114], [9.619, 8.668, 8.434], [2.504, 10.096, 7.002], [2.319, 4.42, 5.747], [2.261, 8.677, 6.2], [0.765, 8.012, 6.14], [6.67, 7.097, 9.918], [1.303, 0.606, 6.629], [10.314, 9.224, 5.529], [7.546, 8.124, 11.977], [5.412, 8.695, 6.423], [7.575, 3.194, 5.67], [3.34, 6.683, 11.425], [3.943, 10.23, 12.161], [8.074, 2.915, 14.64], [6.484, 6.937, 11.49], [9.011, 1.24, 10.917], [10.152, 4.237, 9.971], [4.936, 7.294, 7.166], [8.631, 1.695, 13.651], [0.649, 3.306, 10.826], [6.409, 2.52, 7.973], [6.594, 1.3, 9.034], [6.242, 6.45, 7.613], [2.058, 3.173, 10.039], [8.523, 5.543, 8.592], [9.027, 8.685, 11.54], [10.264, 0.127, 6.413], [9.072, 10.292, 11.65], [10.223, 1.585, 13.997], [0.418, 4.33, 15.666], [6.902, 5.469, 11.908], [4.583, 3.522, 10.552], [9.132, 2.937, 6.077], [0.816, 5.0, 6.001], [6.099, 10.469, 8.224], [2.539, 7.893, 10.643], [6.217, 2.586, 6.348], [9.75, 4.507, 8.466], [2.597, 6.346, 12.832], [9.269, 3.171, 7.681], [0.504, 5.069, 7.599], [4.152, 6.164, 6.289], [0.719, 6.55, 5.436], [4.874, 7.148, 11.769], [3.755, 4.588, 6.52], [2.34, 2.928, 14.041], [2.544, 9.824, 8.594], [3.454, 4.271, 8.083], [10.029, 8.007, 12.644], [7.463, 6.754, 8.606], [5.799, 2.851, 12.95], [8.166, 1.215, 9.54], [3.888, 0.28, 6.6], [4.923, 3.544, 6.021], [3.371, 8.772, 9.544], [9.679, 10.195, 7.876], [8.792, 9.001, 17.614], [2.781, 2.51, 21.611], [0.056, 2.502, 21.806], [4.185, 7.752, 22.102], [2.814, 0.754, 23.562], [8.065, 0.754, 23.563], [8.475, 6.001, 19.446], [3.963, 9.582, 17.618], [0.049, 5.999, 21.811], [8.059, 4.253, 23.577], [5.38, 3.334, 16.154], [6.337, 2.225, 18.761], [1.43, 9.576, 15.234], [4.936, 6.037, 17.426], [9.432, 4.249, 22.102], [2.809, 4.251, 23.572], [0.375, 0.747, 23.621], [9.548, 5.807, 17.809], [2.773, 5.996, 21.614], [9.34, 4.232, 20.072], [8.023, 5.997, 21.616], [5.383, 4.07, 18.099], [8.032, 2.513, 21.616], [0.056, 9.497, 21.803], [1.139, 9.7, 18.572], [4.04, 7.923, 19.764], [1.523, 2.502, 23.194], [8.062, 7.75, 23.567], [8.917, 0.741, 19.891], [5.621, 7.757, 23.631], [5.394, 7.947, 18.226], [8.256, 2.652, 19.4], [9.278, 2.793, 17.776], [1.58, 4.227, 18.447], [4.185, 4.253, 22.101], [6.774, 2.505, 23.199], [5.302, 9.501, 21.81], [6.021, 8.422, 16.226], [6.993, 7.42, 19.182], [6.131, 0.449, 16.302], [1.255, 7.139, 17.171], [3.773, 2.47, 17.884], [1.458, 1.78, 16.223], [0.371, 7.75, 23.626], [1.523, 4.766, 13.91], [5.625, 0.753, 23.624], [9.437, 7.748, 22.099], [5.618, 4.253, 23.63], [8.208, 9.346, 19.464], [4.191, 0.755, 22.098], [2.81, 7.75, 23.569], [6.769, 6.002, 23.202], [5.306, 2.506, 21.809], [5.146, 0.796, 18.097], [5.299, 6.005, 21.815], [2.806, 9.495, 19.455], [2.78, 9.5, 21.613], [2.659, 2.967, 19.464], [7.946, 9.74, 15.882], [7.638, 0.495, 14.159], [1.522, 9.497, 23.194], [4.977, 9.777, 13.368], [8.032, 9.5, 21.614], [10.088, 2.378, 16.073], [0.368, 4.249, 23.628], [9.442, 0.749, 22.096], [6.772, 9.502, 23.196], [4.167, 4.124, 19.833], [3.711, 0.789, 19.809], [1.518, 5.997, 23.198], [6.28, 9.854, 18.91], [4.565, 9.596, 15.336], [1.914, 8.184, 13.876], [8.672, 5.921, 13.978], [9.397, 0.482, 16.262], [9.381, 7.776, 20.03], [0.724, 4.043, 12.253], [7.082, 4.587, 18.883], [4.439, 6.206, 15.556], [2.464, 9.898, 12.824], [4.234, 9.666, 10.637], [9.128, 8.354, 15.07], [0.355, 8.984, 16.909], [0.686, 5.464, 17.249], [3.053, 5.01, 15.462], [3.91, 1.055, 15.176], [1.732, 0.908, 14.278], [3.602, 7.834, 15.039], [5.725, 5.714, 14.545], [7.194, 4.702, 13.624], [6.01, 1.95, 14.811], [3.17, 2.897, 15.861], [0.618, 6.7, 14.451]]}, "structure_after_r2SCAN": {"cell_angstrom": [10.5, 10.5, 29.0], "elements": "O Si O O Si O O O O O O O Si Si O O Si Si O O Si O O O O O O Si Si O Si Si O Si Si Si O Si O O O Si Si O O O O O Si Si O O Si Si O O O O O O Si O O O O Si O O O O Si O O O O Hf O O Hf O O O O O O O Hf O O O O O O Hf O O O O Hf O O O Hf Hf O O Hf Hf O O O O O O O O Hf O Hf O Hf Hf O Hf O Hf O Hf O Hf Hf O Hf O O Hf O Hf Hf O O Hf O Hf Sc O O O O O Ti O O O Sc Ti O O Sc O O Sc Sc Sc O", "tags": "111010100010011100000100100111111011000101011111000100100001010010110010122222112211112221212122112212111122211111121222122221212111212122211211111111111111111111111", "positions_angstrom": [[3.074, 5.513, 10.312], [9.566, 7.118, 13.965], [0.025, 1.723, 10.701], [10.174, 3.996, 5.369], [5.064, 2.362, 11.504], [6.128, 1.006, 5.846], [5.927, 1.455, 10.48], [4.032, 7.667, 8.47], [0.287, 7.834, 7.684], [8.171, 8.088, 8.034], [3.883, 1.348, 11.978], [9.475, 1.37, 5.76], [5.433, 10.312, 6.741], [3.305, 4.076, 9.673], [9.652, 8.399, 10.042], [8.349, 2.154, 12.02], [9.619, 8.668, 8.434], [2.504, 10.096, 7.002], [2.319, 4.42, 5.747], [2.261, 8.677, 6.2], [0.765, 8.012, 6.14], [6.665, 7.15, 9.9], [1.303, 0.606, 6.629], [10.314, 9.224, 5.529], [7.543, 8.062, 11.989], [5.412, 8.695, 6.423], [7.575, 3.194, 5.67], [3.309, 6.665, 11.374], [3.95, 10.226, 12.099], [8.065, 2.873, 14.549], [6.459, 6.912, 11.456], [9.002, 1.203, 10.859], [10.142, 4.196, 9.96], [4.936, 7.294, 7.166], [8.607, 1.659, 13.547], [0.636, 3.233, 10.773], [6.409, 2.52, 7.973], [6.594, 1.3, 9.034], [6.242, 6.45, 7.613], [2.049, 3.119, 9.996], [8.523, 5.543, 8.592], [9.002, 8.654, 11.516], [10.264, 0.127, 6.413], [9.014, 10.264, 11.612], [10.197, 1.531, 13.864], [0.386, 4.282, 15.515], [6.86, 5.417, 11.796], [4.562, 3.528, 10.517], [9.132, 2.937, 6.077], [0.816, 5.0, 6.001], [6.099, 10.469, 8.224], [2.526, 7.896, 10.616], [6.217, 2.586, 6.348], [9.75, 4.507, 8.466], [2.551, 6.323, 12.768], [9.269, 3.171, 7.681], [0.504, 5.069, 7.599], [4.152, 6.164, 6.289], [0.719, 6.55, 5.436], [4.844, 7.108, 11.722], [3.755, 4.588, 6.52], [2.324, 2.901, 13.913], [2.544, 9.824, 8.594], [3.454, 4.271, 8.083], [10.036, 7.982, 12.596], [7.463, 6.754, 8.606], [5.772, 2.866, 12.883], [8.164, 1.185, 9.489], [3.888, 0.28, 6.6], [4.923, 3.544, 6.021], [3.373, 8.768, 9.524], [9.679, 10.195, 7.876], [8.723, 9.009, 17.454], [2.736, 2.6, 21.411], [0.01, 2.592, 21.605], [4.14, 7.841, 21.901], [2.768, 0.843, 23.362], [8.019, 0.844, 23.362], [8.438, 6.077, 19.241], [3.911, 9.614, 17.453], [0.004, 6.088, 21.61], [8.014, 4.343, 23.376], [5.362, 3.337, 16.003], [6.293, 2.275, 18.585], [1.365, 9.546, 15.104], [4.896, 6.072, 17.255], [9.386, 4.339, 21.901], [2.764, 4.34, 23.371], [0.329, 0.837, 23.42], [9.483, 5.873, 17.581], [2.727, 6.086, 21.414], [9.298, 4.32, 19.874], [7.977, 6.086, 21.415], [5.346, 4.119, 17.932], [7.986, 2.602, 21.415], [0.01, 9.587, 21.602], [1.061, 9.667, 18.42], [3.982, 7.982, 19.6], [1.477, 2.591, 22.993], [8.016, 7.839, 23.366], [8.879, 0.821, 19.701], [5.575, 7.846, 23.431], [5.343, 7.971, 18.083], [8.197, 2.736, 19.222], [9.205, 2.831, 17.598], [1.517, 4.239, 18.253], [4.14, 4.343, 21.9], [6.728, 2.594, 22.998], [5.256, 9.591, 21.609], [5.985, 8.441, 16.099], [6.937, 7.48, 19.037], [6.083, 0.445, 16.164], [1.242, 7.132, 17.01], [3.732, 2.52, 17.72], [1.416, 1.749, 16.08], [0.325, 7.84, 23.426], [1.492, 4.737, 13.807], [5.58, 0.843, 23.423], [9.392, 7.837, 21.898], [5.572, 4.343, 23.43], [8.155, 9.428, 19.288], [4.145, 0.844, 21.897], [2.764, 7.839, 23.368], [6.724, 6.092, 23.001], [5.261, 2.595, 21.608], [5.101, 0.845, 17.94], [5.253, 6.094, 21.614], [2.749, 9.546, 19.262], [2.734, 9.59, 21.412], [2.622, 3.02, 19.286], [7.873, 9.706, 15.723], [7.591, 0.468, 14.017], [1.476, 9.587, 22.993], [4.992, 9.789, 13.288], [7.986, 9.59, 21.414], [10.042, 2.341, 15.938], [0.322, 4.338, 23.427], [9.396, 0.839, 21.896], [6.726, 9.591, 22.995], [4.118, 4.2, 19.639], [3.657, 0.85, 19.624], [1.472, 6.087, 22.997], [6.221, 9.905, 18.754], [4.498, 9.587, 15.241], [1.826, 8.166, 13.745], [8.657, 5.842, 13.844], [9.328, 0.458, 16.107], [9.337, 7.851, 19.832], [0.685, 3.968, 12.197], [7.045, 4.65, 18.696], [4.388, 6.21, 15.393], [2.474, 9.877, 12.742], [4.262, 9.646, 10.594], [9.045, 8.279, 14.965], [0.272, 8.948, 16.761], [0.63, 5.472, 17.066], [3.033, 4.988, 15.324], [3.858, 1.04, 15.069], [1.702, 0.894, 14.153], [3.548, 7.83, 14.894], [5.693, 5.73, 14.388], [7.146, 4.644, 13.511], [5.98, 1.92, 14.711], [3.125, 2.889, 15.726], [0.575, 6.655, 14.397]]}, "run_times": ["melt and quench of 2 cells with the learned potential PET-MAD, 64 runs (165 atoms): 2,443 to 5,454 s each on 4 vCPUs (AMD EPYC, Intel Xeon).", "r²SCAN relaxation, 128 runs (165 atoms): 82 to 1,142 s each on 16 vCPUs (AMD EPYC, Intel Xeon).", "HSE06 single point, 4 runs (165 atoms): 401 to 666 s each on 16 vCPUs (AMD EPYC)."]}